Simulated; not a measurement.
{"formula": "Sr2MgSb2", "space_group": "Cmc2_1", "property": "self-trapping of a carrier as a small polaron", "of": {"carrier": "electron"}, "method": {"name": "r²SCAN+rVV10 supercell at one k-point, searched from several distortions in PBEsol, with the carrier's self-interaction avoided by taking its energy from an orbital of the distorted, neutral cell and its forces from a run with a twentieth of it", "program": "VASP 6.6.1, with our DFT code for the permittivities", "known_error": "In 34 cases in oxides and halides, of which only three were free holes, it agreed with measurement on whether a carrier traps itself."}, "notes": ["A starting distortion around a single atom was calculated for Sr, and for no other element.", "Only a few of the crystal's bonds and sites were distorted, so a trap elsewhere isn't ruled out.", "The values leave out spin–orbit coupling.", "The remaining notes are on the crystal's structure and ground state.", "Without spin–orbit coupling, a narrow gap in r²SCAN+rVV10 of a compound of Sb, Te, Hg or Tl can be too wide as well as too narrow.", "With spin–orbit coupling a gap in r²SCAN+rVV10 is usually too narrow, so it needn't be nearer the real one than the gap without."], "structure": {"cell": {"a": 4.766, "b": 17.834, "c": 7.938}, "sites": [["Sr", "4a", 0, 0.0293, 0], ["Sr", "4a", 0, 0.2027, 0.3264], ["Mg", "4a", 0, 0.4051, 0.1545], ["Sb", "4a", 0, 0.1713, 0.7423], ["Sb", "4a", 0, 0.4364, 0.7891]], "relaxed_in": "r²SCAN+rVV10", "starting_structure": "a calculated one, made by putting other elements into a structure from the Materials Project or the Crystallography Open Database and relaxing it with the learned potential PET-OMat"}, "values": {"trapping_energy_eV": 0.0}, "ground_state": {"method": "r²SCAN+rVV10", "program": "our DFT code", "energy_above_hull_meV_per_atom": 0, "magnetic_order": "none"}, "notes_on_the_results": {"notes": ["The supercell has 50 atoms, and its images lie 12.2 Å apart. In that cell, at one mean-value k-point, away from Γ, VASP relaxed three starting distortions with PBEsol, in which none bound the electron, and then the likeliest of them with r²SCAN+rVV10. In r²SCAN+rVV10, at that k-point, the undistorted cell's lowest empty orbital is 69% on Sr, 22% on Sb and 9% on Mg, counting only what lies within spheres about the atoms, which would miss much of it if it is s-like.", "No self-trapped electron was found. From the likeliest starting structure it spread too far to count as localised in both functionals, even when the forces that it exerts on the atoms were artificially increased. So the trapping energy is given as 0. A large polaron, wider than the cell, isn't ruled out."]}, "run_times": {"this_property": ["Our DFT code, r²SCAN single point, 2 runs (10 atoms): 13 s (36 k-points) and 25 s (144 k-points) on 4 vCPUs (AMD EPYC).", "Our DFT code, r²SCAN single point with band energies, 3 runs (10 atoms, 36 k-points): from 17 s (bands at 11 k-points) to 43 s (bands at 62 k-points) on 4 vCPUs (AMD EPYC), summing to 80 s.", "Our DFT code, r²SCAN DFPT Γ-point phonons, permittivity and Born charges with their ground state (10 atoms, 80 k-points, 270-point k-mesh for the density and further k-points of its own for the field's response): 3.3 min on 16 vCPUs (Intel Xeon)."]}}